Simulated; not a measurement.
{"formula": "Al2S3", "space_group": "R-3c", "property": "surface energy and band edges", "of": {"face": "(0 1 -1 2)", "termination": "S, with Al at 0.48 Å beneath it as cut"}, "method": {"name": "r²SCAN on a slab, with HSE06 for the band edges that are marked so", "program": "dft", "known_error": "In our tests on ten faces, ionisation energies were on average 0.4 eV off in HSE06 and 0.8 in r²SCAN, and up to 1.1 and 1.7 too low (MgO), and seven faces' affinities 0.3 and 0.4 eV off on average, and up to 0.9 and 1.2; the surface energy is untested."}, "notes": ["The cut breaks 10.2 Al–S (2.38 Å) bonds per nm², for the two new faces together.", "The slab is bare and stoichiometric. A learned potential (PET-OMat) chose its cut and starting positions, from which r²SCAN relaxed it, with its middle held. A reconstruction may have been missed.", "The remaining notes are on the crystal's structure and ground state.", "A real form can lie above another if it is made at high pressure or temperature. DFT can also misrank two forms, as r²SCAN puts rutile above anatase, and hcp Co above bcc.", "The gap in r²SCAN is typically 20 to 30% too narrow, by our tests."], "caution": "The crystal's structure or ground state is in some doubt; see the notes after the results.", "structure": {"cell": {"a": 6.04, "c": 16.372}, "sites": [["Al", "12c", 0, 0, 0.1514], ["S", "18e", 0.3066, 0, 0.25]], "relaxed_in": "r²SCAN", "starting_structure": "a calculated one from the Materials Project", "slab": {"atoms": 50, "thickness_A": 22.0, "surface_cell": {"a": 6.04, "b": 6.48, "gamma": 90.0}}}, "values": {"surface_energy_J_per_m2": 0.58, "ionisation_energy_eV": 6.47, "electron_affinity_eV": 3.59, "ionisation_energy_hse06_eV": 6.81, "electron_affinity_hse06_eV": 3.44, "gap_at_face_eV": 2.88, "tensile_surface_stress_averaged_over_directions_N_per_m": 1.1, "outer_atoms_move_out_from_slab_middle_A": {"S": 0.06}}, "ground_state": {"method": "r²SCAN", "program": "dft", "energy_above_hull_meV_per_atom": 38, "magnetic_order": "none"}, "notes_on_the_results": {"notes": ["The remaining notes are on the crystal's structure and ground state.", "The crystal lies 38 meV per atom above another structure of this formula, one from the Materials Project in space group I4_1/amd."]}, "run_times": {"this_property": ["The learned potential PET-OMat, first guess at the structure, which DFT may not use (10 atoms): 9 s on 4 vCPUs (Intel Xeon).", "The learned potential PET-OMat, screening and relaxations of candidate slabs, 3 runs (at most 128 atoms): from 51 s (1 face) to 6.3 min (13 faces) on 16 vCPUs (AMD EPYC), summing to 8.1 min.", "r²SCAN relaxation in a fixed cell (30 atoms, 9 k-points, cell with vacuum, 7 steps): 24 s on 4 vCPUs (Intel Xeon 6975P-C).", "r²SCAN relaxation in a fixed cell, 5 runs (9 k-points, cell with vacuum): from 6 s (30 atoms, 6 steps) to 25 s (50 atoms, 4 steps) on 16 vCPUs, summing to 60 s.", "r²SCAN single point, 8 runs: from 5 s (10 atoms, 80 k-points) to 40 s (30 atoms, 16 k-points, cell with vacuum) on 4 vCPUs, summing to 2.0 min.", "r²SCAN single point, 4 runs (16 k-points, cell with vacuum): from 6 s (40 atoms) to 32 s (50 atoms) on 16 vCPUs, summing to 65 s.", "r²SCAN single point with band energies, 3 runs (16 k-points, cell with vacuum): from 16 s (40 atoms, bands at 8 k-points) to 32 s (50 atoms, bands at 16 k-points) on 16 vCPUs, summing to 79 s.", "r²SCAN single point with band energies, 2 runs (10 atoms, bands at 1 k-point): 6 s (4×4×4 k-mesh) and 6 s (50 k-points) on 4 vCPUs (Intel Xeon).", "HSE06 single point with band energies (10 atoms, 4×4×4 k-mesh, bands at 5 k-points): 13 s on 16 vCPUs (AMD EPYC).", "HSE06 single point, 3 runs (30 atoms, 4 k-points, cell with vacuum): 14 to 15 s each on 16 vCPUs, summing to 43 s.", "Together these used 3.5 vCPU-hours.", "These runs were for 3 cuts of its faces together."]}}